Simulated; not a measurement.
{"formula": "Eu3In2P4", "space_group": "Pnnm", "property": "relaxed structure and ground state", "method": {"name": "AM05", "program": "VASP 6.6.1", "in_general": "The crystal is relaxed with density functional theory in VASP, a plane-wave PAW code, using AM05, a GGA functional, with spin. DFT starts from a learned potential's guess (PET-MAD or PET-OMat) where that lies near the starting structure, and from the starting structure too where the guess goes far. A few collinear magnetic orders are tried wherever a moment survives, and the relaxation keeps the starting symmetry unless such an order lowers it. All this is at 0 K, for perfectly ordered crystals, without zero-point energy, spin–orbit coupling, a Hubbard U or long-range dispersion forces. VASP gives the energies, forces and stresses, and our own optimiser moves the atoms and the cell, with the stress corrected for the finite cutoff."}, "notes": ["Eu's 4f electrons are in the valence. Functionals often place such levels poorly, and we haven't tested AM05 on them."], "structure": {"cell": {"a": 6.404, "b": 15.731, "c": 4.242}, "sites": [["Eu", "2a", 0, 0, 0], ["Eu", "4g", 0.2956, 0.1969, 0], ["In", "4g", 0.1468, 0.41, 0], ["P", "4g", 0.2194, 0.8278, 0], ["P", "4g", 0.2516, 0.5706, 0]], "relaxed_in": "AM05", "starting_structure": "a measured one from the Crystallography Open Database", "before_relaxation": {"space_group": "Pnnm", "cell": {"a": 6.699, "b": 16.097, "c": 4.271}, "sites": [["Eu", "2a", 0, 0, 0], ["Eu", "4g", 0.2901, 0.1985, 0], ["In", "4g", 0.1376, 0.4138, 0], ["P", "4g", 0.2395, 0.8324, 0], ["P", "4g", 0.2425, 0.5687, 0]]}}, "values": {"volume_Å3_per_atom": 23.74, "density_g_per_cm3": 6.29, "formation_energy_eV_per_atom": -0.883, "band_gap_eV": 0.0, "magnetic_order": "ferromagnetic", "net_spin_moment_μB_per_formula_unit": 20.9, "largest_atomic_spin_moment_μB": 6.69}, "measured": ["Measured at 90 K: a = 6.699 Å, b = 16.097 Å and c = 4.271 Å (Jiang et al., Inorganic Chemistry, 2005; COD 4309280). The relaxed volume is 7.2% smaller. In the measured cell, the relaxed fractional coordinates put every atom within 0.16 Å of its measured place."], "notes_on_the_results": {"notes": ["Relaxed Eu₃In₂P₄: space group Pnnm, 18 atoms in the primitive cell, 23.74 Å³ per atom, 6.29 g/cm³", "Neighbours: Eu1 has 6 P (4 at 2.87 and 2 at 3.05 Å), 4 In at 3.41 Å and 2 Eu at 3.63 Å [EuP₆ octahedron, angles 85 to 95°]. Eu2 has 6 P at 2.92 to 3.32 Å, 3 In (1 at 3.49 and 2 at 3.52 Å) and 1 Eu at 3.63 Å [EuP₆ octahedron, uneven bonds, angles 79 to 97°]. In has 4 P (1 at 2.57, 1 at 2.61 and 2 at 2.63 Å), 1 In at 3.40 Å and 5 Eu (2 at 3.41, 1 at 3.49 and 2 at 3.52 Å) [InP₄ tetrahedron, angles 98 to 113°]. P1 has 2 In at 2.63 Å (108° apart) and 5 Eu at 2.96 to 3.32 Å. P2 has 2 In at 2.57 and 2.61 Å (82° apart) and 4 Eu (2 at 2.87 and 2 at 2.92 Å).", "Formation energy: −0.883 eV per atom, from hcp Eu (space group P6_3/mmc, ferromagnetic in AM05; AM05 puts this form 16 meV per atom lower than bcc Eu), tetragonal In (space group I4/mmm) and black P (space group Cmce; measured enthalpies usually start from red P or else from white P, which lies higher).", "Magnetism: ferromagnetic, with a net moment of 20.90 μB per formula unit (μ₀M = 1.140 T). The moments within atomic spheres, whose radii are about 0.4 of each atom's shortest bond and so grow with it, are Eu1 6.61, Eu2 6.69, P2 −0.04 μB.", "This is the lowest state found from ten collinear starts. On the structure relaxed from parallel spins, rougher runs with fewer k-points give the states these energies in meV per Eu, by the share of pairs that are opposed: parallel, 0; none of Eu1–Eu2 at 3.63 Å, all of Eu2–Eu2 at 4.19 Å and none of Eu1–Eu2 at 5.47 Å, +15.1; half of Eu1–Eu2 at 3.63 Å, all of Eu2–Eu2 at 4.19 Å and half of Eu1–Eu2 at 5.47 Å, +19.5; all of Eu1–Eu2 at 3.63 Å, none of Eu2–Eu2 at 4.19 Å and all of Eu1–Eu2 at 5.47 Å, +22. With each relaxed and with the full k-points, the best other state lies 13.8 meV per Eu higher. The list leaves out further states, from +22 up.", "Band gap (AM05): none, as the valence and conduction bands overlap, by at least 0.34 eV. The density of states at the Fermi level, averaged over about 0.1 eV, is 0.28 per eV per atom. Its spin polarisation is 66%, in favour of the majority spin. It isn't a half-metal: the minority spin has a gap of 0.81 eV, but the Fermi level lies 0.21 eV above it."]}, "run_times": {"this_calculation": ["VASP, AM05 single point, 13 runs (spin-polarised): from 3.4 min (18 atoms, 12 k-points, light settings) to 3.3 h (72 atoms, 16 k-points, light settings) on 32 vCPUs, summing to 6.5 h.", "The learned potential PET-OMat, finite-difference Hessian to precondition DFT's relaxation, 2 runs (18 atoms): 11 to 12 s each on 4 vCPUs.", "VASP, AM05 relaxation, 2 runs (18 atoms, spin-polarised): 28 min (112 k-points, 3 steps) and 50 min (48 k-points, 8 steps) on 32 vCPUs.", "VASP, AM05 single point with band energies (18 atoms, 112 k-points, bands at 115 k-points, spin-polarised): 52 min on 32 vCPUs (Intel Xeon).", "Together these used 278 vCPU-hours."]}}